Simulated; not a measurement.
{"formula": "Ti6MoRu5", "space_group": "Immm", "property": "Mössbauer parameters", "of": {"nucleus": "99Ru"}, "method": {"name": "r²SCAN", "program": "dft", "known_error": "In our tests its isomer shifts missed 11 measured ones by 0.06 mm/s on average, of a range of 1.9."}, "notes": ["The parameters are for atoms at rest. Velocities are for the γ ray of 89.4 keV. The coupling is eQVzz, for the excited level's tabulated quadrupole moment Q of +231 mb (Stone, IAEA, INDC(NDS)-0833, 2021). A site's number counts its element's sites in the structure's order.", "The isomer shift is against Ru metal, from the density at the nucleus by a straight line that is fitted to the measured shifts of 11 sites. Four of those are complex ions, which we calculated in salts of our own choice. We haven't compared this nucleus's calculated couplings with measured ones.", "Where the asymmetry is near 1, the signs and Vzz's axis say little."], "structure": {"cell": {"a": 4.355, "b": 6.15, "c": 13.068}, "sites": [["Ti", "4g", 0, 0.2494, 0], ["Ti", "8l", 0, 0.2504, 0.3334], ["Mo", "2b", 0, 0.5, 0.5], ["Ru", "2c", 0.5, 0.5, 0], ["Ru", "4i", 0, 0, 0.1689], ["Ru", "4j", 0.5, 0, 0.3334]], "relaxed_in": "r²SCAN", "starting_structure": "a calculated one from the Alexandria database"}, "values": {"sites": {"Ru1": {"isomer_shift_mm_per_s": 0.05, "quadrupole_coupling_mm_per_s": -0.35, "Vzz_1e21_V_per_m2": -4.56, "asymmetry": 0.19, "Vzz_axis": "along b"}, "Ru2": {"isomer_shift_mm_per_s": 0.06, "quadrupole_coupling_mm_per_s": 0.18, "Vzz_1e21_V_per_m2": 2.34, "asymmetry": 0.16, "Vzz_axis": "along b"}, "Ru3": {"isomer_shift_mm_per_s": 0.02, "quadrupole_coupling_mm_per_s": -0.02, "Vzz_1e21_V_per_m2": -0.24, "asymmetry": 0.86, "Vzz_axis": "along a"}}, "mean_isomer_shift_mm_per_s": 0.04}, "ground_state": {"method": "r²SCAN", "program": "dft", "energy_above_hull_meV_per_atom": 14, "magnetic_order": "none"}, "notes_on_the_results": {"notes": ["By Löwdin's projections, Ru1's d orbitals hold 7.43 electrons, and dxy + dx²−y² − (dxz + dyz)/2 − dz² is −0.02, with z along the axis of Vzz; Ru2's d orbitals hold 7.42 electrons, and dxy + dx²−y² − (dxz + dyz)/2 − dz² is +0.02, with z along the axis of Vzz; Ru3's d orbitals hold 7.45 electrons, and dxy + dx²−y² − (dxz + dyz)/2 − dz² is 0.00, with z along the axis of Vzz. These counts move charge from anions to cations, so they compare only between sites with like neighbours, and to about 0.03 electron. A positive imbalance makes Vzz more positive, but uneven p orbitals, which aren't counted, often outweigh it."]}, "run_times": {"this_property": ["r²SCAN single point with electric field gradients (12 atoms, 1,125 k-points): 22 s on 16 vCPUs (Intel Xeon).", "r²SCAN single point with electric field gradients (12 atoms, 480 k-points): 43 s on 4 vCPUs (Intel Xeon).", "r²SCAN single point (12 atoms, 480 k-points): 52 s on 4 vCPUs (Intel Xeon).", "Together these used 12 vCPU-minutes."]}}